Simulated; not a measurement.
{"formula": "RbK3(TeO3)2", "space_group": "P321", "property": "band gap", "method": {"name": "HSE06, without phonons or spin–orbit coupling, but for the values that name the coupling", "program": "dft", "known_error": "In our tests on crystals other than halides to which it gave 4 to 6 eV, HSE06 missed 14 measured band gaps by 0.4 eV on average, nearly always too narrow, and 28 edges of absorption by as much, either way."}, "notes": ["HSE06's band edges were sought on its k-mesh, at points where the ground state's bands lie at or near their edges, and where its own levels pointed to a narrower gap. So a place that symmetry doesn't fix is usually taken from those bands, and is only rough.", "The change that spin–orbit coupling makes to the gap is from HSE06 made self-consistent with it.", "Coordinates of k are in the reciprocal axes of the conventional cell."], "values": {"band_gap_eV": 4.64, "gap_type": "indirect", "valence_top_at": "A", "conduction_bottom_at": "K", "least_direct_gap_eV": 4.87, "least_direct_gap_at": "near k = (0.33, 0.33, 0.09)", "band_gap_with_spin_orbit_eV": 4.64, "least_direct_gap_with_spin_orbit_eV": 4.86}, "structure": {"cell": {"a": 6.336, "c": 7.323}, "sites": [["Rb", "1a", 0, 0, 0], ["K", "1b", 0, 0, 0.5], ["K", "2d", "1/3", "2/3", 0.3781], ["Te", "2d", "1/3", "2/3", 0.8424], ["O", "6g", 0.1076, 0.726, 0.7256]], "relaxed_in": "r²SCAN", "starting_structure": "a calculated one from the Open Quantum Materials Database"}, "ground_state": {"method": "r²SCAN", "program": "dft", "energy_above_hull_meV_per_atom": 13, "band_gap_eV": 3.81, "band_gap_with_spin_orbit_eV": 3.8, "magnetic_order": "none"}, "run_times": {"this_property": ["HSE06 single point with band energies, 2 runs (12 atoms, 18 k-points): 14 s (bands at 1 k-point) and 24 s (bands at 3 k-points) on 16 vCPUs (Intel Xeon).", "HSE06+SOC single point with band energies (12 atoms, 18 k-points, bands at 1 k-point): 1.7 min on 16 vCPUs (Intel Xeon).", "Together these used 37 vCPU-minutes."]}}